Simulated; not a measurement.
{"formula": "Mg2PtSi2", "space_group": "C2/m", "property": "electric field gradients and quadrupole couplings", "method": {"name": "r²SCAN", "program": "dft", "known_error": "These runs use's own PAW data, which differ from the ground state's."}, "notes": ["The gradients are for atoms at rest. Vzz is the tensor's principal value of largest size. A coupling is the size of eQVzz/h, for the isotope's tabulated quadrupole moment Q (Stone, IAEA, INDC(NDS)-0833, 2021). A site's number counts its element's sites in the structure's order.", "Spin–orbit coupling is left out, which can move the gradients at and beside Pt. In our tests it moved some heavy elements' by next to nothing, and Bi's in Bi₂Se₃ by over half.", "We haven't compared a gradient at Pt with measurement, so the known error doesn't cover it."], "caution": "Some of these results are doubtful; see the notes after them.", "structure": {"cell": {"a": 9.516, "b": 4.115, "c": 9.715, "beta": 115.96}, "sites": [["Mg", "4i", 0.0037, 0, 0.3197], ["Mg", "4i", 0.1923, 0, 0.1101], ["Pt", "4i", 0.2757, 0, 0.6602], ["Si", "4i", 0.3605, 0, 0.4468], ["Si", "4i", 0.4782, 0, 0.1105]], "relaxed_in": "r²SCAN", "starting_structure": "a calculated one from the Open Quantum Materials Database"}, "values": {"sites": {"Mg1": {"Vzz_1e21_V_per_m2": -1.24, "asymmetry": 0.93, "isotope": "25Mg", "quadrupole_coupling_size_MHz": 5.96, "highest_NQR_line_MHz": 1.59}, "Mg2": {"Vzz_1e21_V_per_m2": -0.42, "asymmetry": 0.87, "isotope": "25Mg", "quadrupole_coupling_size_MHz": 2.04, "highest_NQR_line_MHz": 0.552}, "Pt": {"Vzz_1e21_V_per_m2": 19.9, "asymmetry": 0.42, "Vzz_axis": "towards a neighbouring Si"}, "Si1": {"Vzz_1e21_V_per_m2": 3.02, "asymmetry": 0.3}, "Si2": {"Vzz_1e21_V_per_m2": -1.75, "asymmetry": 0.48}}}, "ground_state": {"method": "r²SCAN", "program": "dft", "energy_above_hull_meV_per_atom": 9, "magnetic_order": "none"}, "notes_on_the_results": {"notes": ["By Löwdin's projections in the DFT code, Pt's d orbitals hold 9.13 electrons, and dxy + dx²−y² − (dxz + dyz)/2 − dz² is −0.05, with z along the axis of Vzz. These counts move charge from anions to cations, so they compare only between sites with like neighbours, and to about 0.03 electron. A positive imbalance makes Vzz more positive, but uneven p orbitals, which aren't counted, often outweigh it.", "The gradient at Pt is what is left of large parts that cancel.", "At Mg1, Mg2, Si1 and Si2, a coarser mesh of k-points may change the gradient by up to a quarter, or by 0.04 × 10²¹ V/m² where it is small.", "Where the asymmetry is near 1, Vzz's sign and axis say little."]}, "run_times": {"this_property": ["r²SCAN single point with electric field gradients (10 atoms, 2,400 k-points): 71 s on 16 vCPUs (Intel Xeon).", "r²SCAN single point with electric field gradients on a coarser k-mesh as a check (10 atoms, 1,200 k-points): 2.3 min on 4 vCPUs (Intel Xeon).", "r²SCAN single point (10 atoms, 540 k-points): 13 s on 16 vCPUs (AMD EPYC).", "Together these used 32 vCPU-minutes."]}}